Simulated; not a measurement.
{"formula": "Fe6RhSi", "space_group": "P4/mmm", "property": "electric field gradients and quadrupole couplings", "method": {"name": "r²SCAN", "program": "dft", "known_error": "In our tests on 74 crystals, none a known magnet or with a U, 83 quadrupole couplings lay typically 10% from the measured ones, but small ones can be far off, and in four salts with nearly degenerate d orbitals Fe's Mössbauer splittings were mostly 1.6 to 3 times too large."}, "notes": ["The gradients are for atoms at rest. Vzz is the tensor's principal value of largest size. A site's number counts its element's sites in the structure's order.", "The gradients are those of the magnetic state, whose order, uneven filling of the orbitals or slight distortion can give a site a gradient or an asymmetry that the structure's symmetry forbids. Where it makes a site's atoms differ, the largest is given.", "The remaining notes are on the crystal's structure and ground state.", "r²SCAN puts the magnetic metals Cr, Fe and Co too low in energy beside many of their compounds, so one that has been made can seem unstable, most of all where that element is among its competing phases.", "r²SCAN can give a metal moments that are too large, or that the real one lacks, and can choose the wrong order."], "caution": "Some of these results are doubtful; see the notes after them.", "structure": {"cell": {"a": 4.062, "c": 5.858}, "sites": [["Fe", "1a", 0, 0, 0], ["Fe", "1d", 0.5, 0.5, 0.5], ["Fe", "4i", 0, 0.5, 0.2464], ["Rh", "1b", 0, 0, 0.5], ["Si", "1c", 0.5, 0.5, 0]], "relaxed_in": "r²SCAN", "starting_structure": "a calculated one from the Open Quantum Materials Database"}, "values": {"sites": {"Fe1": {"Vzz_1e21_V_per_m2": -2.91, "asymmetry": 0.0, "Vzz_axis": "along c"}, "Fe2": {"Vzz_1e21_V_per_m2": 3.25, "asymmetry": 0.0, "Vzz_axis": "along c"}, "Fe3": {"Vzz_1e21_V_per_m2": 1.08, "asymmetry": 0.47, "Vzz_axis": "at right angles to c"}, "Rh": {"Vzz_1e21_V_per_m2": -0.38, "asymmetry": 0.0}, "Si": {"Vzz_1e21_V_per_m2": 0.2, "asymmetry": 0.0}}}, "ground_state": {"method": "r²SCAN", "program": "dft", "energy_above_hull_meV_per_atom": 106, "magnetic_order": "ferromagnetic"}, "notes_on_the_results": {"notes": ["By Löwdin's projections, Fe1's d orbitals hold 6.81 electrons, and dxy + dx²−y² − (dxz + dyz)/2 − dz² is −0.08, with z along the axis of Vzz; Fe2's d orbitals hold 6.77 electrons, and dxy + dx²−y² − (dxz + dyz)/2 − dz² is +0.08, with z along the axis of Vzz; Fe3's d orbitals hold 6.72 electrons, and dxy + dx²−y² − (dxz + dyz)/2 − dz² is −0.05, with z along the axis of Vzz. These counts move charge from anions to cations, so they compare only between sites with like neighbours, and to about 0.03 electron. A positive imbalance makes Vzz more positive, but uneven p orbitals, which aren't counted, often outweigh it.", "At Rh and Si, a coarser mesh of k-points may change the gradient by up to a quarter, or by 0.04 × 10²¹ V/m² where it is small.", "The remaining notes are on the crystal's structure and ground state.", "The ground state leaves out spin–orbit coupling, which is strong on Rh, and can change or remove the moments, and with them the order and any gap."]}, "run_times": {"this_property": ["r²SCAN single point with electric field gradients, 2 runs (8 atoms, spin-polarised): 43 s (1,936 k-points) and 59 s (3,920 k-points) on 16 vCPUs (Intel Xeon).", "r²SCAN single point (8 atoms, 864 k-points, spin-polarised): 50 s on 4 vCPUs (AMD EPYC).", "Together these used 31 vCPU-minutes."]}}